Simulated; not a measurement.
{"material": "amorphous Zn₇₇Ge₁₃W₁₀ oxide", "nominal_atomic_percent": {"Ge": 5.58, "O": 57.08, "W": 4.29, "Zn": 33.05}, "how_its_cells_were_made": "The learned potential PET-MAD-S 1.6 cooled 6 melts of about 101 atoms (starting temperature 2200 to 2700 K) at 47 to 59 K/ps, with its pressure corrected to DFT's, to 45% of their starting temperature, and then to 300 K in a few ps. VASP, in r²SCAN+rVV10 without spin, then relaxed each glass's atoms and volume at 0 K. Springs kept the hot anions from pairing. So fast a quench leaves more disorder than a real glass has, and the composition may really crystallise or unmix.", "cells": 6, "density": {"method": "The volume that VASP's r²SCAN+rVV10 gave after the learned potential's quench.", "known_error": "It was 4% from the measured density (root mean square) in 45 oxide glasses and dense films.", "g_per_cm3": 5.73}, "thermal_conductivity": {"method": "Calculated by the harmonic theory of Allen and Feldman, in r²SCAN+rVV10 without spin, by our plane-wave PAW DFT code. That relaxed each cell's atoms again at its volume, to 0.003 eV/Å, and found its force constants by perturbation theory, at 500 eV and Γ. They were interpolated to 4×4×4 wavevectors, with the long-ranged forces of the Born charges. A mode's diffusivity sums its couplings to the others by the heat flux, and we gave that sum's delta function a Gaussian's standard deviation of 0.93 to 0.97 meV, which is four spacings of the lower half of the modes. The modes have Bose–Einstein statistics, and the structure is frozen at every temperature. Anharmonicity, the long free paths of sound waves, any electrons' heat and a film's interfaces are left out.", "known_error": "It usually reads low, and it failed its check on films. For about 55 bulk oxide glasses at room temperature, it gave a median 0.8 of the measured value, and 0.65 to 1.1 for eight in ten. About a quarter of those were measured as diffusivities, which we multiplied by our own heat capacities. For 19 oxide and nitride films the median was 0.8 too, but that range was 0.5 to 1.6, and it predicted the changes between one laboratory's films no better than assuming none. In–Zn and In–Ga–Zn oxides read 0.45 to 0.75, and no oxide of Hf or Zr could be checked. Other temperatures are nearly unchecked, and the cold values can be much lower still, as Si₃N₄'s was at 100 K.", "numerical_tests": "In tests on three to fourteen oxide cells each, other k-points, a higher cutoff or HSE06 moved the value at 300 K by under 2%. Twice the atoms moved Al₂O₃'s by 2%, and SiO₂'s by −1 ± 8%. VASP's force constants, with our own sum, agreed within 3% in two cells.", "cautions": ["Some of these results are doubtful; see the notes after them."], "at_300_k_w_per_m_k": 0.677, "its_standard_error_over_the_cells": 0.01, "by_cell_at_300_k_w_per_m_k": {"1": 0.659, "2": 0.666, "3": 0.678, "4": 0.641, "5": 0.721, "6": 0.698}, "thermal_diffusivity_at_300_k_mm2_per_s": 0.261, "by_temperature_w_per_m_k": {"100 K": 0.417, "150 K": 0.527, "200 K": 0.597, "250 K": 0.644, "300 K": 0.677, "400 K": 0.717, "500 K": 0.739, "600 K": 0.752}, "notes_on_the_results": {"cautions": ["In cell 1, some interpolated modes away from Γ are imaginary, and are left out."]}}, "minimum_thermal_conductivity": {"method": "Cahill and Pohl's formula, for comparison, with the speeds of sound from Voigt's averages of VASP's r²SCAN+rVV10 elastic constants. For those a learned potential proposed how the ions follow a strain.", "known_error": "For about 75 oxides and nitrides, the value at 300 K was a median 1.0 times the measured one, and 0.7 to 1.6 for eight in ten. Such cells' Young's moduli average about a fifth under the measured ones, so the speeds are probably a tenth low.", "longitudinal_and_transverse_speeds_km_per_s": [4.7, 2.29], "at_300_k_w_per_m_k": 0.87, "at_high_temperature_w_per_m_k": 0.97}, "thermodynamics": {"method": "Our harmonic sums over the same r²SCAN+rVV10 modes of our DFT code, at constant volume.", "known_error": "They weren't checked against measurements. They leave out anharmonicity, expansion, the glass transition and the configurational entropy.", "heat_capacity_j_per_g_k": {"100 K": 0.217, "150 K": 0.304, "200 K": 0.369, "250 K": 0.417, "300 K": 0.453, "400 K": 0.499, "500 K": 0.525, "600 K": 0.541}, "vibrational_entropy_at_300_k_j_per_k_and_mole_of_atoms": 22.6, "zero_point_energy_mev_per_atom": 64.0}, "vibrations": {"method": "Our sums over the same harmonic r²SCAN+rVV10 modes and Allen–Feldman diffusivities of our DFT code, with the cells pooled. A participation ratio is 1 where all atoms share a mode's energy equally.", "known_error": "They weren't checked against measurements. In four cells of various glasses, VASP's wavenumbers agreed within about 5 cm⁻¹ (root mean square). So small a cell describes the lowest band poorly, and overstates a localised mode's participation ratio.", "columns": ["per cent of the modes", "their mean diffusivity in mm²/s", "per cent of the conductivity at 300 K", "their mean participation ratio at Γ", "per cent of the infrared intensity at Γ, by the Born charges of every cell"], "by_wavenumber_per_cm": {"0 to 100": [13.3, 0.443, 28.9, 0.3, 1.6], "100 to 200": [22.5, 0.32, 34.2, 0.36, 5.7], "200 to 300": [15.6, 0.223, 15.4, 0.37, 9.8], "300 to 400": [12.2, 0.172, 8.3, 0.27, 16.6], "400 to 500": [10.8, 0.163, 6.0, 0.19, 20.7], "500 to 600": [9.7, 0.148, 4.1, 0.15, 13.5], "600 to 700": [5.6, 0.103, 1.3, 0.08, 10.8], "700 to 800": [6.0, 0.119, 1.3, 0.08, 12.3], "800 to 900": [3.0, 0.088, 0.4, 0.06, 6.6], "900 to 1000": [1.2, 0.026, 0.0, 0.03, 2.3], "1000 to 1100": [0.1, 0.001, 0.0, 0.02, 0.1]}}, "dielectric_response": {"method": "Perturbation theory in r²SCAN+rVV10 by our DFT code, on a shifted 2×2×2 mesh, with the ions' part from the harmonic modes at Γ. One soft mode can dominate that part in a cell, so these are medians over every cell.", "known_error": "These weren't themselves checked against measurements. In 356 oxide cells both constants were a median 2% above those of a method in VASP, whose static constant erred by about 25% against measured oxides. That one was 1.6 to 1.8 times too high for five of nine films with much La or Zr, and only 0.4 to 0.6 of the four highest measured constants, those of Nb₂O₅, SrTa₂O₆, LaLuO₃ and a bismuth borate.", "electronic_dielectric_constant": 3.91, "static_dielectric_constant": 13.8, "mean_born_charges_e": {"Ge": 3.32, "O": -1.96, "W": 5.07, "Zn": 2.17}}, "run_times": ["r²SCAN+rVV10 relaxation, perturbation theory with a field and Allen–Feldman sums in our DFT code, 6 runs (100 to 103 atoms): 500 to 681 s each on 16 vCPUs (AMD EPYC)."]}